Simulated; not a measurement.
{"formula": "Li2V2(PO4)3", "space_group": "P2_1/c", "property": "band gap", "method": {"name": "HSE06, without phonons or spin–orbit coupling", "program": "dft", "known_error": "In our tests on seven magnetic oxides of Ti or V, HSE06's gap was 0.9 to 2.2 eV wider than the measured one."}, "notes": ["The least direct gap is taken within one spin.", "HSE06's band edges were sought on its k-mesh, at points where the ground state's bands lie at or near their edges, and where its own levels pointed to a narrower gap. So a place that symmetry doesn't fix is usually taken from those bands, and is only rough.", "HSE06 can hold up moments and open a false gap in a compound that is really a metal, as many with one d electron or a mixed valence are.", "Coordinates of k are in the reciprocal axes of the conventional cell.", "The remaining notes are on the crystal's structure and ground state.", "r²SCAN+U can choose the wrong magnetic order, or give one to a crystal that really has none."], "caution": "The crystal's structure or ground state is in some doubt; see the notes after the results.", "structure": {"cell": {"a": 8.539, "b": 8.655, "c": 14.607, "beta": 125.42}, "sites": [["Li", "4e", 0.0312, 0.2187, 0.319], ["Li", "4e", 0.4048, 0.2263, 0.1875], ["V", "4e", 0.1436, 0.5345, 0.3891], ["V", "4e", 0.3685, 0.534, 0.1145], ["P", "4e", 0.0404, 0.1059, 0.6474], ["P", "4e", 0.2496, 0.6035, 0.6457], ["P", "4e", 0.4622, 0.2483, 1.0005], ["O", "4e", 0.0059, 0.2323, 0.1766], ["O", "4e", 0.0654, 0.5125, 0.2356], ["O", "4e", 0.0815, 0.5998, 0.6567], ["O", "4e", 0.1287, 0.5488, 0.9656], ["O", "4e", 0.1747, 0.5597, 0.5238], ["O", "4e", 0.2272, 0.1088, 0.6552], ["O", "4e", 0.2675, 0.1635, 0.9205], ["O", "4e", 0.3344, 0.735, 0.1737], ["O", "4e", 0.3748, 0.6301, 0.4372], ["O", "4e", 0.401, 0.0176, 0.2229], ["O", "4e", 0.4493, 0.1703, 0.5882], ["O", "4e", 0.4854, 0.1417, 0.4287]], "relaxed_in": "r²SCAN+U (U = 1 eV on V)", "starting_structure": "a calculated one from the Materials Project"}, "values": {"band_gap_eV": 1.63, "gap_type": "indirect, but nearly direct", "valence_top_at": "zone-boundary point k = (0, 0.5, 0)", "conduction_bottom_at": "near k = (0.38, 0.03, −0.42)", "least_direct_gap_eV": 1.66, "least_direct_gap_at": "near k = (0.48, 0.4, 0)", "sizes_of_the_largest_moments_within_atomic_spheres_μB": {"V": 1.52}}, "ground_state": {"method": "r²SCAN+U", "program": "dft", "energy_above_hull_meV_per_atom": 13, "band_gap_eV": 0.45, "magnetic_order": "ferromagnetic", "kind_of_order_is_decided_in_this_method": false}, "notes_on_the_results": {"notes": ["Both edges belong to the majority spin.", "The remaining notes are on the crystal's structure and ground state.", "The magnetic order is undecided, since the lowest states are too close to rank with confidence."]}, "run_times": {"this_property": ["HSE06 single point with band energies (76 atoms, 8 k-points, bands at 8 k-points, spin-polarised): 3.5 min on 32 vCPUs (AMD EPYC)."]}}